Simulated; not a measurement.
{"formula": "C15H12N2OS", "space_group": "P-1", "property": "effective masses", "method": {"name": "r²SCAN+rVV10 without spin–orbit coupling or phonons, as the bare bands' conductivity masses, averaged over each edge's carriers at 300 K", "program": "The DFT code and BoltzTraP2 26.3.1"}, "notes": ["A carrier's mass is the harmonic mean over directions.", "The distance to the next band is the least at one k-point, among the states within 0.1 eV of the edge.", "Values are capped at 50 mₑ. A heavier mass is only rough, and the interpolation's noise can make it far too light.", "Coordinates of k are in the reciprocal axes of the conventional cell."], "caution": "The crystal's structure or ground state is in some doubt; see the notes after the results.", "values": {"electron_mass_mₑ": 5.6, "electron_masses_by_direction_mₑ": {"at 3° from a": 2.1, "at 10° from [01−1]": 25, "at 25° from [1−1−1]": "over 50"}, "electron_density_of_states_mass_mₑ": 5.2, "effective_density_of_conduction_states_at_300_K_per_cm3": 3e+20, "conduction_bottom_at": "zone-boundary point k = (0, 0.5, −0.5)", "distance_to_the_next_conduction_band_eV": 0.02, "hole_mass_mₑ": 4.1, "hole_masses_by_direction_mₑ": {"at 8° from a": 2.1, "at 13° from [1−11]": 4.2, "at 5° from [1−1−1]": "over 50"}, "hole_density_of_states_mass_mₑ": 4.6, "effective_density_of_valence_states_at_300_K_per_cm3": 2.5e+20, "valence_top_at": "zone-boundary point k = (0.5, 0.5, 0)", "distance_to_the_next_valence_band_eV": 0.0}, "structure": {"cell": {"a": 3.927, "b": 10.806, "c": 14.221, "alpha": 89.96, "beta": 86.5, "gamma": 81.23}, "sites": [["C", "2i", 0.0197, 0.2789, 0.3592], ["C", "2i", 0.0428, 0.8464, 0.6264], ["C", "2i", 0.089, 0.0604, 0.3054], ["C", "2i", 0.1154, 0.6311, 0.571], ["C", "2i", 0.1296, 0.1326, 0.945], ["C", "2i", 0.2398, 0.2361, 0.8875], ["C", "2i", 0.2151, 0.3076, 0.2753], ["C", "2i", 0.2337, 0.8766, 0.5447], ["C", "2i", 0.2705, 0.088, 0.2251], ["C", "2i", 0.2985, 0.2422, 0.7918], ["C", "2i", 0.2956, 0.6639, 0.4911], ["C", "2i", 0.2998, 0.4299, 0.2598], ["C", "2i", 0.334, 0.2114, 0.209], ["C", "2i", 0.3556, 0.7875, 0.4771], ["C", "2i", 0.4268, 0.4272, 0.8246], ["H", "2i", 0.0451, 0.9649, 0.3187], ["H", "2i", 0.078, 0.5344, 0.5795], ["H", "2i", 0.0801, 0.0575, 0.8989], ["H", "2i", 0.104, 0.8361, 0.0104], ["H", "2i", 0.2176, 0.5033, 0.3123], ["H", "2i", 0.2616, 0.1679, 0.7441], ["H", "2i", 0.3286, 0.0943, 0.9922], ["H", "2i", 0.2791, 0.9726, 0.5366], ["H", "2i", 0.3721, 0.0168, 0.1729], ["H", "2i", 0.3965, 0.5937, 0.438], ["H", "2i", 0.4593, 0.6754, 0.8688], ["H", "2i", 0.5034, 0.8103, 0.4143], ["O", "2i", 0.4862, 0.7676, 0.8703], ["N", "2i", 0.402, 0.3485, 0.7561], ["N", "2i", 0.4757, 0.4567, 0.1835], ["S", "2i", 0.3157, 0.3746, 0.9363]], "relaxed_in": "r²SCAN+rVV10", "starting_structure": "a measured one from the Crystallography Open Database"}, "ground_state": {"method": "r²SCAN+rVV10", "program": "dft", "energy_above_hull_meV_per_atom": 209, "magnetic_order": "none"}, "notes_on_the_results": {"notes": ["Electrons, whose edge lies at the zone-boundary point k = (0, 0.5, −0.5): 2.09 mₑ at 3° from a, 24.8 at 10° from [01−1] and 69 at 25° from [1−1−1], with a harmonic mean of 5.64. Their density-of-states mass, with all bands and valleys, is 5.19 mₑ. At the edge's own wavevector, the next band lies 0.06 eV higher. Among the states within 0.1 eV of the edge, that vertical distance falls to about 0.02 eV.", "Holes, whose edge lies at the zone-boundary point k = (0.5, 0.5, 0): 2.12 mₑ at 8° from a, 4.24 at 13° from [1−11] and 61 at 5° from [1−1−1], with a harmonic mean of 4.14. Their density-of-states mass, with all bands and valleys, is 4.57 mₑ. At the edge's own wavevector, the next band lies 0.09 eV lower. Among the states within 0.1 eV of the edge, that vertical distance falls to zero.", "The remaining notes are on the crystal's structure and ground state.", "Its volume ends 7% smaller than in the measured structure from which it began. The calculation leaves out thermal and zero-point expansion.", "In our tests on crystals of molecules, so narrow a gap in r²SCAN+rVV10 was typically 25 to 40% narrower than HSE06's, which may itself be too narrow."], "on_the_method": {"known_error": "We have no test on crystals of molecules or on bands as narrow as its electrons' and holes', whose masses depend strongly on the functional, and whose real carriers often hop as small polarons."}}, "run_times": {"this_property": ["r²SCAN+rVV10 single point with band energies, 5 runs (62 atoms, 20 k-points): from 23 s (bands at 283 k-points) to 68 s (bands at 320 k-points) on 16 vCPUs, summing to 3.9 min.", "BoltzTraP2, band interpolation and Boltzmann transport (62 atoms, 4 bands, 414 irreducible k-points): 3 s on 4 vCPUs (Intel Xeon).", "Together these used 63 vCPU-minutes."]}}